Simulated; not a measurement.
{"formula": "Li2CrHf2S6", "space_group": "C2/m", "property": "magnetic ground state among collinear orders", "method": {"name": "r²SCAN", "program": "dft", "known_error": "On insulators without a U in our tests, it told rightly whether a magnet has a net moment or is an antiferromagnet in 124 of 135, missed measured ordered moments by 0.4 μB on average, and gave an order to 9 of 22 that really have none. Its competing phases and elements may have used any of our builds. Put on one zero, their energies agreed within 0.13 meV per atom in nine of ten, but about one magnetic run in fifty ended in another state."}, "notes": ["The moments are spins alone, and a site's is that within a sphere whose radius is about 0.4 of its atom's shortest bond.", "The values with spin–orbit coupling rest on a further run, with no atom moved and the spins started along c. All the others leave it out.", "r²SCAN puts the magnetic metals Cr, Fe and Co too low in energy beside many of their compounds, so this crystal's energy above the hull may be too high."], "caution": "Some of these results are doubtful; see the notes after them.", "structure": {"cell": {"a": 6.255, "b": 10.974, "c": 6.462, "beta": 108.04}, "sites": [["Li", "4g", 0, 0.1663, 0], ["Cr", "2c", 0, 0, 0.5], ["Hf", "4h", 0, 0.3312, 0.5], ["S", "4i", 0.2488, 0, 0.273], ["S", "8j", 0.2491, 0.1704, 0.7392]], "relaxed_in": "r²SCAN", "starting_structure": "a calculated one from the Alexandria database"}, "values": {"magnetic_order": "antiferromagnetic", "kind_of_order_is_decided_in_this_method": true, "net_moment_μB_per_formula_unit": 0.0, "site_moments_μB": {"Cr": [3.32, -3.32]}, "with_spin_orbit": {"sizes_of_spin_moments_μB": {"Cr": 3.32}}, "without_it_on_the_same_k_points": {"sizes_of_spin_moments_μB": {"Cr": 3.32}}, "list_of_orders": [{"order": "the ground state's order (spins opposed in none of the Cr–Cr pairs at 6.25 Å, all at 6.32 Å and all at 6.46 Å)", "energy_meV_per_magnetic_atom": -5.7}, {"order": "spins opposed in none of the Cr–Cr pairs at 6.25 Å, all at 6.32 Å and none at 6.46 Å", "energy_meV_per_magnetic_atom": -4.2}, {"order": "spins opposed in all of the Cr–Cr pairs at 6.25 Å, half at 6.32 Å and none at 6.46 Å", "energy_meV_per_magnetic_atom": -1.2}, {"order": "spins opposed in all of the Cr–Cr pairs at 6.25 Å, half at 6.32 Å and all at 6.46 Å", "energy_meV_per_magnetic_atom": -1.0}, {"order": "parallel spins", "energy_meV_per_magnetic_atom": 0}]}, "ground_state": {"method": "r²SCAN", "program": "dft", "energy_above_hull_meV_per_atom": 14}, "notes_on_the_results": {"notes": ["By their coarse meshes of k-points, the list's energies can be several meV off.", "Spins are parallel out to 6.25 Å, and opposed in all of the Cr–Cr pairs at 6.32 Å and in all at 6.46 Å. With its spins parallel, the net moment is 3.97 μB per formula unit, which counts the spin outside the spheres too.", "This is the lowest state found from six collinear starts. The list's distances and energies, per Cr, are from rougher runs with fewer k-points, on the structure relaxed from parallel spins. With the full k-points, and relaxed only where that promised a gain, this state lies 5.8 meV per Cr below parallel spins. Relaxing this order promised next to no gain, so its structure is the one to which the parallel start relaxed. The list leaves out further states, from +0.3 up.", "Calculated moments can open a gap as narrow as this crystal's in one that is really a metal, as r²SCAN's do in TaSe₂, though a real gap may also be wider."]}}